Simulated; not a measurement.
{"formula": "PoO2", "space_group": "Fm-3m", "property": "point defect", "of": {"defect": "La on Po's site"}, "method": {"name": "r²SCAN supercell at one k-point, searched from several starting structures in PBEsol, corrected for its size, and set against HSE06's band edges", "program": "VASP 6.6.1, with our DFT code for the band edges and the permittivity, and pydefect 0.10.1 for the correction", "known_error": "Twenty-four acceptors' levels were 0.26 eV from measured ones on average, and mostly too deep; formation energies were 0.5 eV off for Schottky and Frenkel pairs, nearly all in halides, and a like calculation of neutral oxygen vacancies was 0.8 eV off."}, "notes": ["Charges from +3 to −1 were calculated, in a supercell of 60 atoms whose images lie 10.2 Å apart. There, at one mean-value k-point, away from Γ, VASP relaxed 17 defect structures with PBEsol, and then, with r²SCAN, the best at each charge that the defect held. A relaxation stops, often at its first step in the second functional, once it is predicted to gain under 4 meV more in the first or 8 meV in the second, and that gain is counted. One that runs out of steps may have up to 50 meV left. The size correction (after Kumagai and Oba) uses a static permittivity of over 200.", "The band edges are HSE06's, by our DFT code, 2.6 eV apart. Aligned by the mean electrostatic potential, HSE06's valence-band top lies 0.51 eV below r²SCAN's, and its conduction-band bottom 0.13 eV above r²SCAN's, whose gap is 1.94 eV with the supercell's settings. These values leave out spin–orbit coupling, which narrows the ground state's gap by 0.62 eV. Unless it is said below, a deep level stays put while those edges move, so its depth changes by that edge's shift.", "Where La has a partly filled d or f shell, its levels are less sure, since r²SCAN misplaces such a shell.", "Only the nearest neighbours are listed, so longer bonds may be left out.", "The remaining notes are on the crystal's structure and ground state.", "A real form can lie above another if it is made at high pressure or temperature. DFT can also misrank two forms, as r²SCAN puts rutile above anatase, and hcp Co above bcc.", "Nearly all the compounds of Po from which the hull is built are copies of like elements' compounds, so a missing competing phase is likelier than usual.", "Without spin–orbit coupling, the gap in r²SCAN of a compound of Pb, Bi or Po can be far wider than the real one, as it is in PbTe and Bi₂Te₃.", "With spin–orbit coupling a gap in r²SCAN is usually too narrow, so it needn't be nearer the real one than the gap without."], "caution": "Some of these results are doubtful; see the notes after them.", "values": {"stable_charges": null, "transition_levels": null, "formation_energy_with_fermi_level_at_valence_band_top_eV": null, "formation_energy_with_fermi_level_in_mid_gap_eV": null}, "structure": {"cell": {"a": 5.453}, "sites": [["Po", "4a", 0, 0, 0], ["O", "8c", 0.25, 0.25, 0.25]], "relaxed_in": "r²SCAN", "starting_structure": "a measured one from the Crystallography Open Database"}, "ground_state": {"method": "r²SCAN", "program": "our DFT code", "energy_above_hull_meV_per_atom": 73, "magnetic_order": "none"}, "notes_on_the_results": {"notes": ["The defect's levels aren't settled, since at a charge of +3 the whole cell rearranged. Started from the same rearrangement, the perfect supercell gains nothing that matters in PBEsol, so the rearrangement is the defect's own, and reaches too far for this cell.", "The study goes on without counting those runs of the defect, so none of the numbers below is settled. That leaves no calculated state at a charge of +3, though one there may be stable. It may lie far lower, so any formation energy below may be far too high, and any charge beyond those that were calculated is a guess. As the Fermi level rises through the gap, the defect's charge goes from +2 to −1. (+2/−1) isn't settled: at a charge of 0, the search for a trapped hole found only one that has at most a quarter of its orbital on any one atom, and whose depth this method can't give. Whatever that state's energy, the charges +1 and −1 cross 0.15 eV above the valence-band top and 2.43 eV below the conduction-band bottom, so the acceptor level is at least that deep. The charge of +2 may not be stable at all, since the state at a charge of 0 may lie lower.", "At a charge of −1, it has 8 O at 2.48 Å, where Po had 8 O at 2.36 Å. At a charge of +2, with one unpaired electron and 81% of the atoms' spin on seven O and one Po, it has 8 O at 2.37 to 2.53 Å, where Po had 8 O at 2.36 Å, and one O atom has moved 1.6 Å off its site, and two O have formed a bond of 1.45 Å.", "Formation energy, not settled: 0.09 eV with the Fermi level in mid-gap (0.57 eV at the valence-band top and −1.21 eV at the conduction-band bottom), under the conditions of growth that favour the defect most, with chemical potentials, counted from the elements at 0 K, of −8.37 eV for La and −0.85 eV for Po, in equilibrium with O₂ gas at 1000 K and 1 bar and solid La₂Po₅O₁₃ (structure by analogy). Where the energy is below zero, the defect would form until it had moved the Fermi level.", "These further numbers aren't settled. A state at a charge of +3 isn't counted, since the whole cell rearranged. If it is counted, then by r²SCAN's own states, at +3, +2, +1 and −1, (+3/−1) lies 0.40 eV above the valence-band top. At a charge of 0 the search for a trapped hole found one that is bound by 0.03 eV, but only 18% of it lies on its leading atom. The distortion that traps the hole costs 0.89 eV, so that its light would peak at 1.66 eV.", "The remaining notes are on the crystal's structure and ground state.", "Its volume ends 9% smaller than in the measured structure from which it began, which is beyond the usual error.", "The crystal lies 73 meV per atom above another structure of this formula, one built by analogy with a form of TeO₂, in space group Pbca."]}, "run_times": {"this_property": ["Our DFT code, r²SCAN single point (3 atoms, 6×6×6 k-mesh): 2 s on 4 vCPUs (AMD EPYC).", "Our DFT code, HSE06 single point with band energies (3 atoms, 6×6×6 k-mesh, bands at 2 k-points): 9 s on 16 vCPUs (AMD EPYC).", "Our DFT code, r²SCAN single point with band energies (3 atoms, 432 k-points, bands at 4 k-points): 2 s on 4 vCPUs (AMD EPYC).", "Our DFT code, r²SCAN DFPT Γ-point phonons, permittivity and Born charges with their ground state (3 atoms, 6×6×6 k-mesh, 6×6×6 k-mesh for the field's response in a reduced basis, 10×10×10 k-mesh for the sum of the electric susceptibility): 22 s on 4 vCPUs (Intel Xeon 6975P-C).", "Our DFT code, r²SCAN DFPT Γ-point phonons with their ground state (3 atoms, 1,024 k-points): 1.9 min on 4 vCPUs (AMD EPYC 7R43).", "pydefect, finite-size charge corrections, 22 runs: 1 to 3 s each on 4 vCPUs, summing to 51 s.", "Its runs, timed or not, include those on the perfect crystal, and any on an element, but not those behind its hull of competing phases."]}}